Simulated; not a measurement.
{"formula": "Cu2HgI3Br", "space_group": "Cm", "property": "electric field gradients and quadrupole couplings", "method": {"name": "r²SCAN+rVV10", "program": "dft", "known_error": "These runs use's own PAW data, which differ from the ground state's."}, "notes": ["The gradients are for atoms at rest. Vzz is the tensor's principal value of largest size. A coupling is the size of eQVzz/h, for the isotope's tabulated quadrupole moment Q (Stone, IAEA, INDC(NDS)-0833, 2021). A site's number counts its element's sites in the structure's order.", "Spin–orbit coupling is left out, which can move the gradients at and beside Hg and I. In our tests it moved some heavy elements' by next to nothing, and Bi's in Bi₂Se₃ by over half.", "We haven't compared a gradient at Hg with measurement, so the known error doesn't cover it.", "The remaining notes are on the crystal's structure and ground state.", "r²SCAN binds monovalent Cu in halides too weakly against divalent Cu and the metal, by 0.3 to 0.5 eV for each Cu atom in our tests against measurement. So it makes the real CuCl, CuBr and CuI unstable, and halides with less Cu too stable.", "r²SCAN+rVV10 puts Cu's and Ag's filled d levels too high, so such a compound's gap is typically 1 to 2 eV too narrow, and can close."], "caution": "Some of these results are doubtful; see the notes after them.", "values": {"sites": {"Cu": {"Vzz_1e21_V_per_m2": -0.97, "asymmetry": 0.26, "isotope": "63Cu", "quadrupole_coupling_size_MHz": 5.18, "highest_NQR_line_MHz": 2.62}, "Hg": {"Vzz_1e21_V_per_m2": 11.1, "asymmetry": 0.49, "Vzz_axis": "towards a neighbouring Br", "isotope": "201Hg", "quadrupole_coupling_size_MHz": 104, "highest_NQR_line_MHz": 53.9}, "I1": {"Vzz_1e21_V_per_m2": -36.2, "asymmetry": 0.97, "isotope": "127I", "quadrupole_coupling_size_MHz": 602, "highest_NQR_line_MHz": 160}, "I2": {"Vzz_1e21_V_per_m2": 33.5, "asymmetry": 0.87, "isotope": "127I", "quadrupole_coupling_size_MHz": 557, "highest_NQR_line_MHz": 151}, "Br": {"Vzz_1e21_V_per_m2": -18.4, "asymmetry": 0.37, "isotope": "79Br", "quadrupole_coupling_size_MHz": 137, "highest_NQR_line_MHz": 70.2}}}, "structure": {"cell": {"a": 8.399, "b": 8.388, "c": 6.186, "beta": 92.44}, "sites": [["Cu", "4b", 0, 0.2415, 0], ["Hg", "2a", 0.2629, 0, 0.4964], ["I", "2a", 0.523, 0, 0.231], ["I", "4b", 0.2414, 0.2718, 0.7568], ["Br", "2a", 0.9941, 0, 0.2233]], "relaxed_in": "r²SCAN+rVV10", "starting_structure": "a calculated one from the Open Quantum Materials Database"}, "ground_state": {"method": "r²SCAN+rVV10", "program": "dft", "energy_above_hull_meV_per_atom": 22, "magnetic_order": "none"}, "notes_on_the_results": {"notes": ["Where the asymmetry is near 1, Vzz's sign and axis say little."]}, "run_times": {"this_property": ["r²SCAN+rVV10 single point with electric field gradients (7 atoms, 192 k-points): 25 s on 4 vCPUs (Intel Xeon)."]}}